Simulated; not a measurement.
{"formula": "MnFeSi2", "space_group": "Fm-3m", "property": "magnetic ground state among collinear orders", "method": {"name": "r²SCAN", "program": "dft", "known_error": "On metals of V to Ni other than oxides and halides in our tests, it told rightly whether a magnet has a net moment or is an antiferromagnet in 82 of 96, made strong magnets' net moments 14% too large on average, and gave moments to 13 of 22 that have no magnetic order. Its competing phases and elements may have used any of our builds. Put on one zero, their energies agreed within 0.13 meV per atom in nine of ten, but about one magnetic run in fifty ended in another state."}, "notes": ["The moments are spins alone, and a site's is that within a sphere whose radius is about 0.4 of its atom's shortest bond.", "Moments that are too large can reverse the polarisation's sign, as they do in iron.", "r²SCAN puts the magnetic metals Cr, Fe and Co too low in energy beside many of their compounds, so one that has been made can seem unstable, most of all where that element is among its competing phases.", "In our tests r²SCAN made most magnetic metals' net moments too large, a few by over half. A weak moment can be several times too large, and even a large one may not be real."], "caution": "Some of these results are doubtful; see the notes after them.", "structure": {"cell": {"a": 5.49}, "sites": [["Mn", "4a", 0, 0, 0], ["Fe", "4b", 0.5, 0.5, 0.5], ["Si", "8c", 0.25, 0.25, 0.25]], "relaxed_in": "r²SCAN", "starting_structure": "a calculated one from the Alexandria database"}, "values": {"magnetic_order": "ferromagnetic", "kind_of_order_is_decided_in_this_method": true, "net_moment_μB_per_formula_unit": 0.48, "magnetisation_T": 0.14, "site_moments_μB": {"Mn": 0.23, "Fe": 0.3}, "spin_polarisation_at_fermi_level_percent": -50, "list_of_orders": [{"order": "parallel spins", "energy_meV_per_magnetic_atom": 0}, {"order": "no moments", "energy_meV_per_magnetic_atom": 3.5}]}, "ground_state": {"method": "r²SCAN", "program": "dft", "energy_above_hull_meV_per_atom": 131}, "notes_on_the_results": {"notes": ["By their coarse meshes of k-points, the list's energies can be several meV off.", "The polarisation is averaged over about 0.1 eV, and is negative since it favours the minority spin.", "Another structure of this formula, one from the Materials Project in space group P2_1, lies 94 meV per atom below the crystal.", "DFT often gives a metal weak moments that the real one lacks, so this one's may not be real.", "No state is clearly lower than this one, of those found from 13 collinear starts. The list's distances and energies, per Mn or Fe atom, are from rougher runs with fewer k-points, on the structure relaxed from parallel spins. With the two compared states relaxed and with the full k-points, the best other state lies 4.4 meV per Mn or Fe atom higher."]}}